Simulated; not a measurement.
{"formula": "CsAg2HgF8", "space_group": "P-1", "property": "magnetic ground state among collinear orders", "method": {"name": "r²SCAN", "program": "dft", "known_error": "On oxides and halides that come out as metals without a U in our tests, it told rightly whether a magnet has a net moment or is an antiferromagnet in 25 of 44, and gave moments to 32 of 38 that have no magnetic order. Its competing phases and elements may have used any of our builds. Put on one zero, their energies agreed within 0.13 meV per atom in nine of ten, but about one magnetic run in fifty ended in another state."}, "notes": ["The moments are spins alone, and a site's is that within a sphere whose radius is about 0.4 of its atom's shortest bond.", "A label such as F1 counts that element's sites, in the structure's order.", "The values with spin–orbit coupling rest on a further run, with no atom moved and the spins started along c. All the others leave it out.", "The polarisation is averaged over about 0.1 eV.", "Without a U, r²SCAN can turn an insulating oxide or halide with moments into a metal.", "r²SCAN can give a metal moments that are too large, or that the real one lacks, and can choose the wrong order."], "caution": "Some of these results are doubtful; see the notes after them.", "structure": {"cell": {"a": 4.173, "b": 5.397, "c": 9.576, "alpha": 85.78, "beta": 88.53, "gamma": 81.82}, "sites": [["Cs", "1a", 0, 0, 0], ["Ag", "2i", 0.4957, 0.4828, 0.3017], ["Hg", "1b", 0, 0, 0.5], ["F", "2i", 0.0882, 0.7239, 0.3309], ["F", "2i", 0.0968, 0.7595, 0.72], ["F", "2i", 0.4196, 0.2598, 0.4759], ["F", "2i", 0.4323, 0.3326, 0.8781]], "relaxed_in": "r²SCAN", "starting_structure": "a calculated one from the Alexandria database"}, "values": {"magnetic_order": "ferromagnetic", "kind_of_order_is_decided_in_this_method": false, "net_moment_μB_per_formula_unit": 1.0, "magnetisation_T": 0.055, "site_moments_μB": {"Ag": 0.27, "F1": 0.04, "F2": 0.06, "F3": 0.03, "F4": 0.07}, "spin_polarisation_at_fermi_level_percent": 100, "whole_band_gap_of_the_insulating_spin_eV": 1.88, "with_spin_orbit": {"sizes_of_spin_moments_μB": {"Ag": 0.27}, "net_spin_moment_μB_per_formula_unit": 1.0}, "without_it_on_the_same_k_points": {"sizes_of_spin_moments_μB": {"Ag": 0.27}, "net_spin_moment_μB_per_formula_unit": 1.0}, "list_of_orders": [{"order": "parallel spins", "energy_meV_per_magnetic_atom": 0}, {"order": "spins opposed in none of the Ag–Ag pairs at 3.82 Å, all at 5.40 Å and half at 5.77 Å", "energy_meV_per_magnetic_atom": 0.3}, {"order": "spins opposed in all of the Ag–Ag pairs at 3.82 Å, none at 5.40 Å and half at 5.77 Å", "energy_meV_per_magnetic_atom": 0.3}, {"order": "spins opposed in none of the Ag–Ag pairs at 3.82 Å, none at 5.40 Å and half at 5.77 Å", "energy_meV_per_magnetic_atom": 0.4}]}, "ground_state": {"method": "r²SCAN", "program": "dft", "energy_above_hull_meV_per_atom": 70}, "notes_on_the_results": {"notes": ["By their coarse meshes of k-points, the list's energies can be several meV off.", "The magnetic order is undecided, since the lowest states are too close to rank with confidence. One of them has opposed spins and no net moment, and the values are for another.", "This is the lowest state found from 23 collinear starts. The list's distances and energies, per Ag, are from rougher runs with fewer k-points, on the structure relaxed from parallel spins. With the full k-points, and relaxed only where that promised a gain, the best other state lies 0.1 meV per Ag higher. The list leaves out further states, from +0.5 up.", "The ground state's Fermi level lies about 0.2 eV above a gap of about 1.2 eV, with 1 electron between them for every 12 atoms. It is a half-metal, with its gap in the minority spin."]}}